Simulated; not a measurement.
{"series": "Al(CH3CH(CH2)CH3)3* (CH3CH(CH2)CH3 is isobutyl, C4H9), on the clean faces of conductors", "what_changes": "the face", "about": "These values are gathered from the members' own records, and the series may have further members that aren't given here. A pair of members is compared in the methods that have both. The methods disagree on it if two put it in opposite orders, each by more than any stated margin, and it's otherwise too close to tell if one is within that margin. Signs are counted likewise. A percentage is null where the mean size is within the margin. Agreement between methods doesn't show that they're right.", "quantities": [{"quantity": "the energy of Al(CH3CH(CH2)CH3)3(g) → Al(CH3CH(CH2)CH3)3*, in eV", "methods_and_checks": ["Plane-wave PAW DFT. rev-vdW-DF2 made the structures and vibrations, from starts that learned potentials proposed, and r²SCAN+rVV10, optB88-vdW and RPBE are single points on those structures. optB88-vdW is close kin to rev-vdW-DF2, so their agreement shows little, and RPBE has no dispersion, so it binds large fragments too weakly. A star marks what is adsorbed. Each fragment is alone in its cell on a clean face, where a film that grows is crowded and rough. Energies are electronic, with no zero-point energy unless they say so. Against 9 binding energies of H, O and small molecules on Ru, Rh and Ir, derived from measurements, the mean absolute error was 0.33 eV (29% of the mean size) in rev-vdW-DF2, 0.49 (43%) in r²SCAN+rVV10, 0.33 (29%) in optB88-vdW and 0.29 (25%) in RPBE. In rev-vdW-DF2, all of them were too strong. RPBE's error is mostly that of NH₃ and two alkanes, which it binds too weakly or not at all. In rev-vdW-DF2, 7 differences between them of over 0.2 eV (0.61 on average) were 25% off, and 100% had the right sign. So rev-vdW-DF2 missed our pass mark (0.2 eV and 25%, with differences under 50% off and 85% right in sign). Trends between faces are barely tested. No measured case had a halogen, a precursor or a large ligand, or was on Mo or a compound. In all 26 whole reactions that were checked against tabulated enthalpies (of metal halides, carbonyls and RuO₄), all four methods put the way from the gaseous precursor to the film too far uphill, by a mean 1.6 to 1.9 eV a molecule (47% to 57% of the mean size). Their spread doesn't show this error, and how it's shared among the steps is unknown."], "members": [{"member": "Al₃Sc(111)", "rev-vdW-DF2": -1.57, "r²SCAN+rVV10": -1.59, "optB88-vdW": -1.68, "RPBE": 0.37}, {"member": "Al₃Ta(110)", "note": "In DFT 3 of its 4 starts didn't stay whole, and the lowest of those became Al(CH3CH(CH2)CH3)2* + CH3CH(CH2)CH3*, so this minimum may be a high and short-lived one, whose energy is no guide to how strongly the face binds it.", "rev-vdW-DF2": -1.21, "r²SCAN+rVV10": -1.31, "optB88-vdW": -1.28, "RPBE": 0.48}, {"member": "Al₃Ti(110)", "rev-vdW-DF2": -1.11, "r²SCAN+rVV10": -1.15, "optB88-vdW": -1.21, "RPBE": 0.59}, {"member": "CoAl(110)", "note": "In DFT 2 of its 4 starts didn't stay whole, and the lowest of those became Al(CH3CH(CH2)CH3)2* + CH3CH(CH2)CH3*, so this minimum may be a high and short-lived one, whose energy is no guide to how strongly the face binds it.", "rev-vdW-DF2": -1.84, "r²SCAN+rVV10": -2.13, "optB88-vdW": -1.87, "RPBE": 0.48}, {"member": "IrAl(110)", "rev-vdW-DF2": -1.79, "r²SCAN+rVV10": -2.09, "optB88-vdW": -1.9, "RPBE": 0.44}, {"member": "NiAl(100)", "note": "In DFT 1 of its 4 starts didn't stay whole, and the lowest of those became Al(CH3CH(CH2)CH3)2* + CH3CH(CH2)CH3*, so this minimum may be a high and short-lived one, whose energy is no guide to how strongly the face binds it.", "rev-vdW-DF2": -1.78, "r²SCAN+rVV10": -1.91, "optB88-vdW": -1.93, "RPBE": 0.15}, {"member": "NiAl(110)", "note": "In DFT 3 of its 5 starts didn't stay whole, and the lowest of those became Al(CH3CH(CH2)CH3)2* + CH3CH(CH2)CH3*, so this minimum may be a high and short-lived one, whose energy is no guide to how strongly the face binds it.", "rev-vdW-DF2": -1.25, "r²SCAN+rVV10": -1.38, "optB88-vdW": -1.36, "RPBE": 0.62}, {"member": "Ni₂Al₃(10-11)", "note": "In DFT 2 of its 4 starts didn't stay whole, and the lowest of those became Al(CH3CH(CH2)CH3)2* + CH3CH(CH2)CH3*, so this minimum may be a high and short-lived one, whose energy is no guide to how strongly the face binds it.", "rev-vdW-DF2": -1.48, "r²SCAN+rVV10": -1.59, "optB88-vdW": -1.57, "RPBE": 0.3}, {"member": "RhAl(110)", "note": "In DFT 3 of its 5 starts didn't stay whole, and the lowest of those became Al(CH3CH(CH2)CH3)2* + CH3CH(CH2)CH3*, so this minimum may be a high and short-lived one, whose energy is no guide to how strongly the face binds it.", "rev-vdW-DF2": -1.73, "r²SCAN+rVV10": -2.06, "optB88-vdW": -1.77, "RPBE": 0.54}, {"member": "RuAl(100)", "rev-vdW-DF2": -1.69, "r²SCAN+rVV10": -1.83, "optB88-vdW": -1.78, "RPBE": 0.21}, {"member": "RuAl(110)", "rev-vdW-DF2": -2.67, "r²SCAN+rVV10": -3.06, "optB88-vdW": -2.66, "RPBE": -0.14}, {"member": "γ-TiAl(110)", "note": "In DFT 2 of its 5 starts didn't stay whole, and the lowest of those became Al(CH3CH(CH2)CH3)* + 2 CH3CH(CH2)CH3*, so this minimum may be a high and short-lived one, whose energy is no guide to how strongly the face binds it.", "rev-vdW-DF2": -1.12, "r²SCAN+rVV10": -1.29, "optB88-vdW": -1.18, "RPBE": 0.53}, {"member": "η₂-CuAl(001)", "note": "It has a pose 0.20 eV lower in rev-vdW-DF2 that counts as broken, though its Al–C distance is only 2.77 Å, so its energy depends on where a bond is taken to end. In DFT 4 of its 5 starts didn't stay whole, and the lowest of those became Al(CH3CH(CH2)CH3)2* + CH3CH(CH2)CH3*, so this minimum may be a high and short-lived one, whose energy is no guide to how strongly the face binds it.", "rev-vdW-DF2": -1.55, "r²SCAN+rVV10": -1.7, "optB88-vdW": -1.71, "RPBE": 0.16}, {"member": "θ-CuAl₂(001)", "note": "In DFT 1 of its 4 starts didn't stay whole, and the lowest of those became Al(CH3CH(CH2)CH3)2* + CH3CH(CH2)CH3*, so this minimum may be a high and short-lived one, whose energy is no guide to how strongly the face binds it.", "rev-vdW-DF2": -1.32, "r²SCAN+rVV10": -1.38, "optB88-vdW": -1.46, "RPBE": 0.31}, {"member": "θ-CuAl₂(101)", "note": "In DFT 1 of its 4 starts didn't stay whole, and the lowest of those became Al(CH3CH(CH2)CH3)2* + CH3CH(CH2)CH3*, so this minimum may be a high and short-lived one, whose energy is no guide to how strongly the face binds it.", "rev-vdW-DF2": -1.13, "r²SCAN+rVV10": -1.15, "optB88-vdW": -1.31, "RPBE": 0.48}], "agreement": {"margin": 0.05, "all methods but RPBE": {"on_each_member's_sign": {"agree": 15, "disagree": 0}, "on_each_pair's_order": {"agree": 89, "disagree": 3, "too_close_to_tell": 13}}, "all methods": {"on_each_member's_sign": {"agree": 1, "disagree": 14}, "on_each_pair's_order": {"agree": 60, "disagree": 26, "too_close_to_tell": 19}}, "r²SCAN+rVV10 against rev-vdW-DF2": {"on_each_member's_sign": {"agree": 15, "disagree": 0}, "on_each_pair's_order": {"agree": 92, "disagree": 0, "too_close_to_tell": 13}, "mean_difference": -0.159, "mean_absolute_difference_as_percent_of_the_mean_size": 10.2, "mean_absolute_difference_in_changes_between_members_as_percent_of_their_mean_size": 30.2}, "optB88-vdW against rev-vdW-DF2": {"on_each_member's_sign": {"agree": 15, "disagree": 0}, "on_each_pair's_order": {"agree": 93, "disagree": 1, "too_close_to_tell": 11}, "mean_difference": -0.0953, "mean_absolute_difference_as_percent_of_the_mean_size": 6.2, "mean_absolute_difference_in_changes_between_members_as_percent_of_their_mean_size": 13.7}, "RPBE against rev-vdW-DF2": {"on_each_member's_sign": {"agree": 1, "disagree": 14}, "on_each_pair's_order": {"agree": 62, "disagree": 21, "too_close_to_tell": 22}, "mean_difference": 1.92, "mean_absolute_difference_as_percent_of_the_mean_size": 123.8, "mean_absolute_difference_in_changes_between_members_as_percent_of_their_mean_size": 74.1}}}]}